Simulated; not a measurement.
{"formula": "EuHg", "space_group": "Pm-3m", "property": "orbital make-up of the electronic states", "method": {"name": "r²SCAN, with Löwdin's projections of the states", "program": "our DFT code", "known_error": "In our tests on 61 crystals, our DFT code and VASP agreed within 0.05 eV on a centre and 1 point on a share nine times in ten, but another choice of orbitals often changes a share by 10 to 60% of itself, and typically moves a centre by 0.1 eV, or by 0.3 for an early metal's d and 0.7 for a metal's p."}, "notes": ["Our DFT code projects the states on free atoms' orbitals, made orthogonal by Löwdin's method, and our own script averages over energy, so counts and shares are approximate.", "A shell's centre is the mean energy of the middle 80% of its filled states, over all its element's atoms, and its marks are the means around their 10% and 90% points. Its count includes its share of the bonds, so a formally empty shell has one too.", "Energies are from the Fermi level, and states are counted down to −12 eV, or −17 for Eu 5d and Hg 5d. A shell may have gaps between its marks, so its centre is a mean and needn't be a level. Weight in a distant band can pull a mark far out, and the centre too.", "Densities of states are of both spins, and are converged to about 5%, except beside narrow peaks and in dips. Those at the Fermi level are averaged over about 0.1 eV, so beside a steep edge they take in its tail.", "The rest of the states lies in shells that aren't named, such as most elements' outer s, or in no orbital, as between the atoms. Most metals' empty p shells aren't projected on, so their neighbours' counts and shares take in part of that weight.", "The d shell of Eu is wide enough to take in part of the neighbours' states, so its weight in the filled states and at the Fermi level can be too high.", "These states are calculated without spin–orbit coupling, which would split Eu 4f and Hg 5d.", "The remaining notes are on the crystal's structure and ground state.", "r²SCAN puts Eu's filled 4f levels too high, which narrows the gap of a compound of divalent Eu or closes it, and its volume can be 5% too small.", "r²SCAN can choose the wrong magnetic order in a metal."], "caution": "The crystal's structure or ground state is in some doubt; see the notes after the results.", "values": {"filled_shells": {"Eu 5d": {"electrons_per_atom": 1.9, "centre_eV": -2.09, "lower_mark_eV": -6.2, "upper_mark_eV": -0.3}, "Eu 4f": {"electrons_per_atom": 6.9, "centre_eV": -0.43, "lower_mark_eV": -0.6, "upper_mark_eV": -0.3}, "Hg 5d": {"electrons_per_atom": 9.9, "centre_eV": -7.57, "lower_mark_eV": -7.8, "upper_mark_eV": -7.3}}, "states_at_the_fermi_level_per_eV_per_atom": 0.69, "mean_states_per_eV_per_atom_in_ranges_from_the_fermi_level": {"−1.5 to 0 eV": 2.9, "−0.3 to 0 eV": 1.38, "0 to 0.3 eV": 0.56, "0 to 1.5 eV": 0.68}, "shares_at_the_fermi_level_percent": {"Eu 5d": 43, "Eu 4f": 31, "Hg 5d": 1, "the rest": 25}, "states_at_the_fermi_level_per_eV_per_atom_of_its_element": {"Eu 5d": 0.58, "Eu 4f": 0.42, "Hg 5d": 0.015}}, "structure": {"cell": {"a": 3.859}, "sites": [["Eu", "1a", 0, 0, 0], ["Hg", "1b", 0.5, 0.5, 0.5]], "relaxed_in": "r²SCAN", "starting_structure": "a measured one from the Crystallography Open Database"}, "ground_state": {"method": "r²SCAN", "program": "our DFT code", "energy_above_hull_meV_per_atom": 0, "magnetic_order": "antiferromagnetic"}, "notes_on_the_results": {"notes": ["Within 1.5 eV of the Fermi level the density of states, per eV and atom and averaged over about 0.1 eV, is highest (13.67) at −0.45 eV. It stays above half of that from −0.53 to −0.33 eV. Within 1.5 eV of the Fermi level it is lowest (0.26) at the lower end of that range.", "The remaining notes are on the crystal's structure and ground state.", "In its magnetic order, a distortion strains the crystal by up to 1.2%, which is averaged out in the structure that is given.", "Spin–orbit coupling takes the ground state's density of states at the Fermi level from 0.69 to 0.82 per eV per atom."]}, "run_times": {"this_property": ["Our DFT code, r²SCAN single point with density of states (4 atoms, 441 k-points, 2,448-point k-mesh for the density of states, spin-polarised): 68 s on 4 vCPUs (AMD EPYC)."]}}